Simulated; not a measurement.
{"formula": "Dy2OS2", "space_group": "P2_1/c", "property": "point defect", "of": {"defect": "F on S's site", "site": ["S", "4e", 0.1801, 0.6344, 0.5754]}, "method": {"name": "r²SCAN supercell at one k-point, searched from several starting structures in PBEsol, corrected for its size, and set against HSE06's band edges", "program": "VASP 6.6.1, with our DFT code for the band edges and the permittivity, and pydefect 0.10.1 for the correction"}, "notes": ["Charges from +1 to −1 were calculated, in a supercell of 60 atoms whose images lie 9.7 Å apart. There, at one mean-value k-point, away from Γ, VASP relaxed twelve defect structures with PBEsol, and then, with r²SCAN, the best at each charge that the defect held. A relaxation stops, often at its first step in the second functional, once it is predicted to gain under 4 meV more in the first or 8 meV in the second, and that gain is counted. One that runs out of steps may have up to 50 meV left. The size correction (after Kumagai and Oba) uses a static permittivity of 15.8 to 16.8 by axis. Of two sites it is on the one that is lowest at a charge of +1, by 0.09 eV in PBEsol. Its other charges were started only there, and on another site its levels may differ.", "Aligned by the mean electrostatic potential, HSE06's valence-band top lies 0.41 eV below r²SCAN's, and its conduction-band bottom 0.18 eV above r²SCAN's, whose gap is 2.96 eV with the supercell's settings. The 4f electrons of Dy are held in the core, so any band edge, level or trapping that they would bring is left out. Unless it is said below, a deep level stays put while those edges move, so its depth changes by that edge's shift.", "The remaining notes are on the crystal's structure and ground state.", "Dy is calculated as trivalent, with its 4f electrons held in the core, so their moment and levels are left out. Its PAW file is pslibrary's, regenerated with an added f projector that was set by agreement with VASP.", "The gap in r²SCAN is usually too narrow, but the 4f levels that are left out, above all Pr's and Tb's, can really lie inside a wide gap, and make the real one narrower still."], "caution": "Some of these results are doubtful; see the notes after them.", "values": {"host_band_gap_eV": 3.54, "stable_charges": [1, 0], "transition_levels": [{"charges": "+1/0", "above_valence_band_eV": 3.45, "below_conduction_band_eV": 0.09, "kind": "shallow donor"}], "formation_energy_with_fermi_level_at_valence_band_top_eV": {"+1": -1.55, "0": 1.9}, "formation_energy_with_fermi_level_in_mid_gap_eV": 0.22, "growth_for_these_energies": {"favours_the_defect": "most", "chemical_potentials_from_elements_at_0_K_eV": {"F": -5.42, "S": -2.63}, "in_equilibrium_with": ["the phases into which the crystal would decompose, in its place", "solid Dy₂S₃ (structure by analogy)", "solid Dy₅S₇ from the Materials Project", "solid DySF (structure by analogy)"]}}, "structure": {"cell": {"a": 8.256, "b": 6.879, "c": 6.849, "beta": 99.44}, "sites": [["Dy", "4e", 0.0763, 0.1434, 0.3218], ["Dy", "4e", 0.3613, 0.5539, 0.2497], ["O", "4e", 0.1166, 0.0871, 0.6498], ["S", "4e", 0.1801, 0.6344, 0.5754], ["S", "4e", 0.4236, 0.2229, 0.4697]], "relaxed_in": "r²SCAN", "starting_structure": "a measured one from the Crystallography Open Database"}, "ground_state": {"method": "r²SCAN", "program": "our DFT code", "energy_above_hull_meV_per_atom": 9, "magnetic_order_without_4f_moments": "none"}, "notes_on_the_results": {"notes": ["The level (+1/0) is shallow: no deeper state of its electron was found by a search that began in PBEsol, and a hydrogen-like model with a calculated band mass of 1.8 free-electron masses binds it by roughly 0.091 eV. No negative state was found to be stable in the gap (though the crossing (+1/−1) lies only 0.06 eV inside the conduction band).", "At a charge of +1, it has 3 Dy at 2.36 to 2.45 Å and 3 O at 2.81 to 3.33 Å, where S had 5 Dy at 2.77 to 3.16 Å and 4 O at 3.21 to 3.34 Å (of which 2 Dy are now 3.77 to 3.89 Å away and 1 O is now 3.95 Å away), and lies 0.8 Å off the site.", "At a charge of −1 it or the atoms near it can rearrange, but the best such structure that was found misses being stable by 0.22 eV where it comes nearest: it has 3 Dy at 2.29 to 2.77 Å and 3 O at 2.79 to 2.95 Å, where S had 5 Dy at 2.77 to 3.16 Å and 4 O at 3.21 to 3.34 Å (of which 2 Dy are now 3.06 to 3.90 Å away and 1 O is now 4.21 Å away), and lies 1.1 Å off the site.", "These energies put the crystal 9 meV per atom above its competing phases of other formulas, which is within the functional's error, so it is taken as level with them, which narrows the chemical potentials' range or fixes them.", "These numbers aren't settled, and are only for information. With the Fermi level at the valence-band top, the formation energy came out at 5.66 eV at a charge of −1.", "F₂ and O₂ are taken as no richer than at 1000 K and 1 bar, and all else is at 0 K. With the Fermi level less than 1.55 eV above the valence-band top its energy is below zero, so it would form until it had pushed the Fermi level back.", "Only the nearest neighbours are listed, so longer bonds may be left out. HSE06 often makes so wide a gap too narrow, by a few tenths of an eV or, in the widest, by over 2 eV, so levels may lie further from one edge or both than is given, and one just inside the true gap may be missed. The edges' error also passes into the formation energies of charged states, and of those with a shallow or localised carrier."], "on_the_method": {"known_error": "Twenty donors' levels were 0.15 eV from measured ones on average, but the seven deeper than 0.1 eV were 0.4 off and the worst 1.4; formation energies were 0.5 eV off for Schottky and Frenkel pairs, nearly all in halides, and a like calculation of neutral oxygen vacancies was 0.8 eV off."}}, "run_times": {"this_property": ["Our DFT code, r²SCAN single point (20 atoms, 30 k-points): 12 s on 4 vCPUs (AMD EPYC).", "Our DFT code, HSE06 single point with band energies (20 atoms, 30 k-points, bands at 1 k-point): 2.5 min on 16 vCPUs (AMD EPYC).", "Our DFT code, r²SCAN single point with band energies (20 atoms, 54 k-points, bands at 4 k-points): 19 s on 4 vCPUs (AMD EPYC).", "Our DFT code, r²SCAN DFPT Γ-point phonons, permittivity and Born charges with their ground state (20 atoms, 30 k-points, 288-point k-mesh for the field's response in a reduced basis): 11 min on 16 vCPUs (AMD EPYC).", "pydefect, finite-size charge corrections, 13 runs: 2 to 3 s each on 4 vCPUs (AMD EPYC), summing to 36 s.", "Its runs, timed or not, include those on the perfect crystal, and any on an element, but not those behind its hull of competing phases."]}}